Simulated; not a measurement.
{"formula": "UCu4Ag", "space_group": "F-43m", "property": "surface energy and work function", "of": {"face": "(1 0 0)", "termination": "half a plane of Ag, with 2 Cu at 0.90 Å beneath it as cut"}, "method": {"name": "r²SCAN on a slab", "program": "dft", "known_error": "In our r²SCAN tests on four faces of Fe and Ni, work functions were 0.25 to 1.0 eV too low, and Fe's mean surface energy matched measurement; other magnets' are untested."}, "notes": ["The slab was started in the crystal's magnetic order, and no other was tried at the face.", "Its f electrons can settle in other orbitals than the crystal's, which isn't checked directly. In our tests that moved a metal's surface energy by about 0.1 J/m², and made an oxide's far too high.", "The surface stress is rough: in our test on one face of a metal, it went from 0.8 to 1.9 N/m with the mesh and the thickness.", "The moments are sizes, for each element's outermost atoms, however deep those lie. Each is within a sphere whose radius is about 0.4 of its atom's shortest bond, so a change in that bond at the face changes the value by that alone.", "The cut leaves half of one plane on each side, and a face that ends in a whole plane can have very different values.", "The cut breaks 23.5 Cu–Ag (2.96 Å), 15.7 Cu–Cu (2.55 Å), 15.7 U–Cu (2.96 Å) and 7.8 U–Ag (3.09 Å) bonds per nm², for the two new faces together.", "The slab is bare and stoichiometric. A learned potential (PET-OMat) chose its cut and starting positions, from which r²SCAN relaxed it. A reconstruction may have been missed, and no other thickness was tried.", "The values leave out spin–orbit coupling.", "The remaining notes are on the crystal's structure and ground state.", "A partly filled 5f shell has several states in r²SCAN, and a calculation can end in one that is up to 0.1 eV per atom above the lowest, with another gap and another ranking of the magnetic orders. In our tests, r²SCAN's volumes for metals with moments on uranium ran from 4% too small to 7% too large.", "DFT can miss strong correlation in the 5f bands of uranium, so the real states at the Fermi level may be quite different.", "r²SCAN can give a metal moments that are too large, or that the real one lacks, and can choose the wrong order."], "caution": "Some of these results are doubtful; see the notes after them.", "values": {"surface_energy_J_per_m2": 1.5, "work_function_eV": 4.27, "tensile_surface_stress_averaged_over_directions_N_per_m": 0.9, "outer_atoms_move_out_from_slab_middle_A": {"Ag": -0.23}, "moment_within_spheres_of_topmost_atoms_μB": {"U": 2.45}, "their_moment_within_spheres_in_the_crystal_μB": {"U": 2.3}}, "structure": {"cell": {"a": 7.143}, "sites": [["U", "4a", 0, 0, 0], ["Cu", "16e", 0.6237, 0.6237, 0.6237], ["Ag", "4c", 0.25, 0.25, 0.25]], "relaxed_in": "r²SCAN", "starting_structure": "a calculated one from the Materials Project", "slab": {"atoms": 48, "thickness_A": 14.3, "surface_cell": {"a": 7.14, "b": 7.14, "gamma": 90.0}}}, "ground_state": {"method": "r²SCAN", "program": "dft", "energy_above_hull_meV_per_atom": 0, "magnetic_order": "antiferromagnetic"}, "notes_on_the_results": {"notes": ["Another cut of this face, which the learned potential puts about as low or lower, wasn't calculated to the end or failed a check.", "The remaining notes are on the crystal's structure and ground state.", "The ground state's moments on uranium are the spins alone, without the orbital moments that spin–orbit coupling brings. The real moments on uranium, and their order, may be quite different, and in many such metals they vanish."]}, "run_times": {"this_property": ["The learned potential PET-OMat, first guess at the structure, which DFT may not use (24 atoms): 12 s on 4 vCPUs (Intel Xeon).", "The learned potential PET-OMat, screening and relaxations of candidate slabs, 3 runs (at most 96 atoms): from 54 s (1 face) to 2.0 min (5 faces) on 16 vCPUs (Intel Xeon), summing to 4.0 min.", "r²SCAN relaxation in a fixed cell, with its SCF unconverged, 2 runs (72 atoms, 20 k-points, spin-polarised, cell with vacuum): 2.4 to 5.1 h each on 16 vCPUs (AMD EPYC).", "r²SCAN relaxation in a fixed cell, out of memory (72 atoms, 20 k-points, spin-polarised, cell with vacuum): 2 s on 32 vCPUs (AMD EPYC).", "r²SCAN relaxation in a fixed cell (72 atoms, 20 k-points, spin-polarised, cell with vacuum, 5 steps): 36 min on 32 vCPUs (Intel Xeon).", "r²SCAN relaxation in a fixed cell, 4 runs (spin-polarised, cell with vacuum): from 7.1 min (48 atoms, 36 k-points, 4 steps) to 49 min (72 atoms, 25 k-points, 7 steps) on 16 vCPUs, summing to 95 min.", "r²SCAN single point, 6 runs (spin-polarised): from 16 min (24 atoms, 640 k-points) to 55 min (24 atoms, 672 k-points) on 16 vCPUs, summing to 2.9 h.", "r²SCAN single point (72 atoms, 49 k-points, spin-polarised, cell with vacuum): 55 min on 32 vCPUs (Intel Xeon).", "r²SCAN single point, with its SCF unconverged, 2 runs (48 atoms, 64 k-points, spin-polarised, cell with vacuum): 1.9 to 5.0 h each on 32 vCPUs (Intel Xeon).", "r²SCAN single point, out of memory (48 atoms, 64 k-points, spin-polarised, cell with vacuum): 2 s on 32 vCPUs (Intel Xeon).", "Together these used 459 vCPU-hours.", "These runs were for 6 cuts of its faces together."]}}